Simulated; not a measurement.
{"formula": "Rb4LiAg3F12", "space_group": "Im-3m", "property": "electric field gradients and quadrupole couplings", "method": {"name": "r²SCAN", "program": "dft", "known_error": "In our tests on 74 crystals, none a known magnet or with a U, 83 quadrupole couplings lay typically 10% from the measured ones, but small ones can be far off, and in four salts with nearly degenerate d orbitals Fe's Mössbauer splittings were mostly 1.6 to 3 times too large."}, "notes": ["The gradients are for atoms at rest. Vzz is the tensor's principal value of largest size. A coupling is the size of eQVzz/h, for the isotope's tabulated quadrupole moment Q (Stone, IAEA, INDC(NDS)-0833, 2021). A site's number counts its element's sites in the structure's order.", "The remaining notes are on the crystal's structure and ground state.", "r²SCAN can choose the wrong magnetic order, or give one to a crystal that really has none."], "caution": "The crystal's structure or ground state is in some doubt; see the notes after the results.", "values": {"sites": {"Rb": {"Vzz_1e21_V_per_m2": -1.76, "asymmetry": 0.51, "Vzz_axis": "along ⟨111⟩", "isotope": "87Rb", "quadrupole_coupling_size_MHz": 5.69, "highest_NQR_line_MHz": 2.97}, "Li": {"Vzz_1e21_V_per_m2": -0.093, "asymmetry": 0.0, "isotope": "7Li", "quadrupole_coupling_size_MHz": 0.089, "highest_NQR_line_MHz": 0.045}, "Ag": {"Vzz_1e21_V_per_m2": -14.7, "asymmetry": 0.08}, "F1": {"Vzz_1e21_V_per_m2": 18.4, "asymmetry": 0.0}, "F2": {"Vzz_1e21_V_per_m2": 12.8, "asymmetry": 0.03}}}, "structure": {"cell": {"a": 8.584}, "sites": [["Rb", "8c", 0.25, 0.25, 0.25], ["Li", "2a", 0, 0, 0], ["Ag", "6b", 0, 0.5, 0.5], ["F", "12d", 0.25, 0, 0.5], ["F", "12e", 0.254, 0, 0]], "relaxed_in": "r²SCAN", "starting_structure": "a guess, made by putting other elements into another crystal's structure, and relaxing or resizing it with learned potentials"}, "ground_state": {"method": "r²SCAN", "program": "dft", "energy_above_hull_meV_per_atom": 1, "magnetic_order": "antiferromagnetic"}, "notes_on_the_results": {"notes": ["The gradients are those of the magnetic state, whose order, uneven filling of the orbitals or slight distortion can give a site a gradient or an asymmetry that the structure's symmetry forbids. Where it makes a site's atoms differ, the largest is given. Vzz runs from −14.7 to +4.5 at Ag and from +14.3 to +18.4 at F1. An NQR line leaves out the hyperfine field of that order, which would split it.", "The remaining notes are on the crystal's structure and ground state.", "In its magnetic order, a distortion strains the crystal by up to 2.7% and shifts atoms by up to 0.07 Å, which is averaged out in the structure that is given.", "Without a U, the gap in r²SCAN of a compound with moments on an open d shell can be several times too narrow."]}, "run_times": {"this_property": ["r²SCAN single point with electric field gradients (40 atoms, 128 k-points, spin-polarised): 50 s on 16 vCPUs (Intel Xeon)."]}}